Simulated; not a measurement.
{"formula": "MgZr(PO4)2·4H2O", "space_group": "P-1", "property": "orbital make-up of the electronic states", "method": {"name": "r²SCAN, with Löwdin's projections of the states", "program": "our DFT code", "known_error": "In our tests on 61 crystals, our DFT code and VASP agreed within 0.05 eV on a centre and 1 point on a share nine times in ten, but another choice of orbitals often changes a share by 10 to 60% of itself, and typically moves a centre by 0.1 eV, or by 0.3 for an early metal's d and 0.7 for a metal's p."}, "notes": ["Our DFT code projects the states on free atoms' orbitals, made orthogonal by Löwdin's method, and our own script averages over energy, so counts and shares are approximate.", "A shell's centre is the mean energy of the middle 80% of its filled states, over all its element's atoms, and its marks are the means around their 10% and 90% points. Its count includes its share of the bonds, so a formally empty shell has one too.", "What a shell has below the lowest energy that is counted, as in the 2s bands of N, O and F, is left out, so its count can be short.", "Energies are from the valence-band top, and states are counted down to −12 eV. A shell may have gaps between its marks, so its centre is a mean and needn't be a level. Weight in a distant band can pull a mark far out, and the centre too.", "The shares of the highest filled and the lowest empty state are means over any states that are degenerate with them. Those within 0.3 eV can differ, since a flatter band nearby can outweigh that state.", "The rest of the states lies in shells that aren't named, such as most elements' outer s, or in no orbital, as between the atoms. Most metals' empty p shells aren't projected on, so their neighbours' counts and shares take in part of that weight.", "The remaining notes are on the crystal's structure and ground state.", "The gap in r²SCAN is typically 20 to 30% too narrow, by our tests."], "structure": {"cell": {"a": 5.259, "b": 9.394, "c": 9.626, "alpha": 97.14, "beta": 92.09, "gamma": 90.56}, "sites": [["Mg", "1a", 0, 0, 0], ["Mg", "1e", 0.5, 0.5, 0], ["Zr", "2i", 0.2436, 0.7529, 0.5096], ["H", "2i", 0.0549, 0.5904, 0.1256], ["H", "2i", 0.0874, 0.7702, 0.8332], ["H", "2i", 0.1778, 0.7405, 0.986], ["H", "2i", 0.2236, 0.1436, 0.8038], ["H", "2i", 0.3029, 0.6605, 0.2007], ["H", "2i", 0.3402, 0.2428, 0.0386], ["H", "2i", 0.4488, 0.3172, 0.1829], ["H", "2i", 0.4402, 0.0558, 0.8689], ["P", "2i", 0.2306, 0.0483, 0.3194], ["P", "2i", 0.2752, 0.4414, 0.6778], ["O", "2i", 0.0161, 0.1578, 0.3481], ["O", "2i", 0.0345, 0.3776, 0.599], ["O", "2i", 0.1604, 0.8138, 0.9223], ["O", "2i", 0.1626, 0.9092, 0.3803], ["O", "2i", 0.2263, 0.6286, 0.1078], ["O", "2i", 0.244, 0.449, 0.8358], ["O", "2i", 0.2636, 0.0145, 0.1622], ["O", "2i", 0.2769, 0.1054, 0.8886], ["O", "2i", 0.3284, 0.5934, 0.6393], ["O", "2i", 0.3557, 0.3347, 0.0981], ["O", "2i", 0.4779, 0.1149, 0.3897], ["O", "2i", 0.502, 0.3428, 0.6378]], "relaxed_in": "r²SCAN", "starting_structure": "a measured one from the Crystallography Open Database"}, "values": {"filled_shells": {"Zr 4d": {"electrons_per_atom": 1.7, "centre_eV": -3.76, "lower_mark_eV": -7.3, "upper_mark_eV": -1.0}, "H 1s": {"electrons_per_atom": 0.4, "centre_eV": -6.87, "lower_mark_eV": -7.7, "upper_mark_eV": -4.0}, "P 3p": {"electrons_per_atom": 1.0, "centre_eV": -4.76, "lower_mark_eV": -5.9, "upper_mark_eV": -2.3}, "O 2p": {"electrons_per_atom": 5.1, "centre_eV": -2.91, "lower_mark_eV": -6.8, "upper_mark_eV": -0.4}}, "shares_within_0.3_eV_of_the_valence_band_top_percent": {"O 2p": 98, "the rest": 1}, "shares_within_0.3_eV_of_the_conduction_band_bottom_percent": {"Zr 4d": 80, "O 2p": 9, "P 3p": 5, "the rest": 5}, "shares_of_the_highest_filled_state_percent": {"O 2p": 99, "the rest": 1}, "shares_of_the_lowest_empty_state_percent": {"Zr 4d": 80, "P 3p": 8, "O 2p": 7, "H 1s": 1, "the rest": 5}}, "ground_state": {"method": "r²SCAN", "program": "our DFT code", "energy_above_hull_meV_per_atom": 0, "magnetic_order": "none"}, "run_times": {"this_property": ["Our DFT code, r²SCAN single point with density of states (48 atoms, 45 k-points, 396-point k-mesh for the density of states): 1.9 min on 16 vCPUs (AMD EPYC)."]}}